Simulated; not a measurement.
{"formula": "ScHf2", "space_group": "C2/c", "property": "Bader charges", "method": {"name": "r²SCAN, with Bader's analysis of the density", "program": "our DFT code", "known_error": "In our tests on over 100 crystals, our DFT code's and VASP's mean charges of an element differed by 0.01 e in the median, and by about 0.3 e at most, in perchlorates, where our DFT code's match a calculation with all the electrons."}, "notes": ["A Bader charge is not an oxidation state: in a salt it's usually smaller, and in an alloy it also counts how the atoms share the space.", "Our own script averages the atoms' charges, and gives any maximum of the density on a bond between two like atoms of a non-metal or metalloid to those atoms.", "Electrons between the atoms, as in an electride, count as an atom's unless the density has a maximum there.", "The values leave out spin–orbit coupling."], "values": {"mean_charges_e": {"Sc": 1.21, "Hf": -0.6}, "mean_basin_volumes_Å3": {"Sc": 13.3, "Hf": 27.6}}, "structure": {"cell": {"a": 9.699, "b": 5.605, "c": 5.968, "beta": 122.42}, "sites": [["Sc", "4e", 0, 0.0887, 0.25], ["Hf", "8f", 0.1653, 0.4212, 0.7562]], "relaxed_in": "r²SCAN", "starting_structure": "a calculated one from the Alexandria database"}, "ground_state": {"method": "r²SCAN", "program": "our DFT code", "energy_above_hull_meV_per_atom": 9, "magnetic_order": "none"}, "run_times": {"this_property": ["Our DFT code, r²SCAN single point with Bader charges (6 atoms, 675 k-points): 44 s on 4 vCPUs (AMD EPYC)."]}}